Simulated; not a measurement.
{"formula": "C11H13N5O6", "space_group": "P-1", "property": "Bader charges", "method": {"name": "r²SCAN+rVV10, with Bader's analysis of the density", "program": "our DFT code", "known_error": "In our tests on over 100 crystals, our DFT code's and VASP's mean charges of an element differed by 0.01 e in the median, and by about 0.3 e at most, in perchlorates, where our DFT code's match a calculation with all the electrons."}, "notes": ["Sites are numbered by element in the order of the structure's list, and are given only where an element's atoms differ by 0.05 e or more.", "A Bader charge is not an oxidation state: in a salt it's usually smaller, and in an alloy it also counts how the atoms share the space.", "Our own script averages the atoms' charges, and gives any maximum of the density on a bond between two like atoms of a non-metal or metalloid to those atoms.", "The remaining notes are on the crystal's structure and ground state.", "In a crystal of molecules, the gap in r²SCAN+rVV10 was typically 35 to 45% narrower than by G₀W₀ in our tests."], "caution": "The crystal's structure or ground state is in some doubt; see the notes after the results.", "structure": {"cell": {"a": 5.507, "b": 6.65, "c": 19.786, "alpha": 85.15, "beta": 97.4, "gamma": 113.87}, "sites": [["C", "2i", 0.0375, 0.3915, 0.182], ["C", "2i", 0.1263, 0.3752, 0.0698], ["C", "2i", 0.0329, 0.9809, 0.6904], ["C", "2i", 0.141, 0.9593, 0.3545], ["C", "2i", 0.124, 0.8282, 0.6703], ["C", "2i", 0.1339, 0.1964, 0.4372], ["C", "2i", 0.1328, 0.7727, 0.9465], ["C", "2i", 0.2278, 0.049, 0.4192], ["C", "2i", 0.223, 0.7584, 0.831], ["C", "2i", 0.3083, 0.8388, 0.8968], ["C", "2i", 0.409, 0.8402, 0.7757], ["H", "2i", 0.1074, 0.6342, 0.5938], ["H", "2i", 0.1226, 0.4647, 0.231], ["H", "2i", 0.1027, 0.0537, 0.7398], ["H", "2i", 0.2122, 0.8404, 0.3404], ["H", "2i", 0.2765, 0.4335, 0.0346], ["H", "2i", 0.1892, 0.2753, 0.4858], ["H", "2i", 0.1901, 0.8357, 0.9974], ["H", "2i", 0.3527, 0.6452, 0.6911], ["H", "2i", 0.4004, 0.5656, 0.1448], ["H", "2i", 0.3638, 0.002, 0.4545], ["H", "2i", 0.4189, 0.202, 0.2102], ["H", "2i", 0.4896, 1.0205, 0.7736], ["H", "2i", 0.4875, 0.0437, 0.0922], ["O", "2i", 0.0862, 0.8746, 0.1314], ["O", "2i", 0.2933, 0.2794, 0.826], ["O", "2i", 0.2761, 0.3005, 0.9341], ["O", "2i", 0.2435, 0.4548, 0.5777], ["O", "2i", 0.4982, 0.5345, 0.3281], ["O", "2i", 0.5071, 0.7289, 0.4119], ["N", "2i", 0.0373, 0.7468, 0.6072], ["N", "2i", 0.2016, 0.4532, 0.1326], ["N", "2i", 0.1582, 0.2344, 0.8769], ["N", "2i", 0.2892, 0.7536, 0.7098], ["N", "2i", 0.4142, 0.3963, 0.6125]], "relaxed_in": "r²SCAN+rVV10", "starting_structure": "a measured one from the Crystallography Open Database"}, "values": {"mean_charges_e": {"C": 0.27, "H": 0.22, "O": -0.58, "N": -0.46}, "charges_of_unlike_sites_e": {"C1": 0.49, "C2": 0.5, "C3": -0.01, "C4": -0.01, "C5": 1.06, "C6": 0.44, "C7": 0.03, "C8": 0.04, "C9": 0.03, "C10": -0.02, "C11": 0.42, "H1": 0.54, "H2": 0.15, "H3": 0.12, "H4": 0.11, "H5": 0.17, "H6": 0.19, "H7": 0.11, "H8": 0.52, "H9": 0.56, "H10": 0.09, "H11": 0.07, "H12": 0.08, "H13": 0.12, "O1": -0.56, "O2": -0.61, "O3": -0.58, "O4": -0.61, "O5": -0.6, "O6": -0.54, "N1": -1.37, "N2": -1.38, "N3": 0.88, "N4": -1.33, "N5": 0.88}, "mean_basin_volumes_Å3": {"C": 9.6, "H": 5.1, "O": 16.6, "N": 10.2}}, "ground_state": {"method": "r²SCAN+rVV10", "program": "our DFT code", "energy_above_hull_meV_per_atom": 411, "magnetic_order": "none"}, "notes_on_the_results": {"notes": ["The remaining notes are on the crystal's structure and ground state.", "The crystal's relaxation moved far from the starting structure.", "Its volume ends 6% smaller and its cell's b ends 7% shorter than in the measured structure from which it began. The calculation leaves out thermal and zero-point expansion."]}, "run_times": {"this_property": ["Our DFT code, r²SCAN+rVV10 single point with Bader charges (70 atoms, 60 k-points): 48 s on 16 vCPUs (Intel Xeon)."]}}